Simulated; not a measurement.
{"formula": "Ga27As26N", "space_group": "P1", "property": "point defect", "of": {"defect": "O on N's site"}, "method": {"name": "DD-RSH-CAM supercell at one k-point, with the atoms held where r²SCAN left them after a search in PBEsol, and corrected for its size", "program": "VASP 6.6.1, with our DFT code for the band gap and the permittivities, and pydefect 0.10.1 for the correction", "known_error": "Seventeen donors' levels were 0.19 eV from measured ones on average, but the six deeper than 0.1 eV were 0.4 off and the worst 1.7."}, "notes": ["Charges from +1 to −1 were calculated, in a supercell of 108 atoms whose images lie 13.8 Å apart. There, at one mean-value k-point, away from Γ, VASP relaxed eleven defect structures with PBEsol, and then, with r²SCAN, the best at each charge that the defect held. A relaxation stops, often at its first step in the second functional, once it is predicted to gain under 4 meV more in the first or 8 meV in the second, and that gain is counted. One that runs out of steps may have up to 50 meV left. The size correction (after Kumagai and Oba) uses a static permittivity of 14.1.", "VASP then ran DD-RSH-CAM on four of the defect's structures and on the perfect cell, with the atoms held. Those are the states that were stable in r²SCAN or might become so, and the hybrid hasn't tested any other charge. The valence-band top is the perfect cell's highest level, moved by r²SCAN's step from its k-point to the true top, and the gap of 1.2 eV is DD-RSH-CAM's by our DFT code. DD-RSH-CAM's share of exact exchange falls from 100% at short range to 8% at long range, which is the inverse of the crystal's electronic permittivity, and is half way between at 0.4 Å.", "But for a few atoms, the crystal's cell is nearly 27 copies of a smaller one. The smaller cell's bands and phonon branches are folded into this one's zone, so a gap may be direct, or a state or mode lie at Γ, only by that folding.", "Only the nearest neighbours are listed, so longer bonds may be left out."], "caution": "Some of these results are doubtful; see the notes after them.", "values": {"host_band_gap_eV": 1.18, "stable_charges": [1, 0, -1], "transition_levels": [{"charges": "+1/0", "above_valence_band_eV": 0.88, "below_conduction_band_eV": 0.3}, {"charges": "0/-1", "above_valence_band_eV": 0.94, "below_conduction_band_eV": 0.23}]}, "structure": {"cell": {"a": 6.882, "b": 13.181, "c": 14.335, "alpha": 67.9, "beta": 85.42, "gamma": 85.01}, "sites": [["Ga", "1a", 0, 0, 0], ["Ga", "1a", 0.0177, 0.1609, 0.4059], ["Ga", "1a", 0.0405, 0.0774, 0.6989], ["Ga", "1a", 0.1148, 0.2237, 0.1156], ["Ga", "1a", 0.1475, 0.2975, 0.8168], ["Ga", "1a", 0.1812, 0.3713, 0.5194], ["Ga", "1a", 0.2198, 0.4449, 0.2231], ["Ga", "1a", 0.2599, 0.5225, 0.9256], ["Ga", "1a", 0.2938, 0.5942, 0.6295], ["Ga", "1a", 0.3386, 0.6636, 0.334], ["Ga", "1a", 0.3704, 0.7435, 0.0373], ["Ga", "1a", 0.4067, 0.8224, 0.7366], ["Ga", "1a", 0.4372, 0.8952, 0.4421], ["Ga", "1a", 0.482, 0.9686, 0.1477], ["Ga", "1a", 0.5194, 0.041, 0.8449], ["Ga", "1a", 0.573, 0.1292, 0.5289], ["Ga", "1a", 0.605, 0.1901, 0.2831], ["Ga", "1a", 0.6293, 0.2587, 0.9705], ["Ga", "1a", 0.6667, 0.3339, 0.6692], ["Ga", "1a", 0.7044, 0.3786, 0.3759], ["Ga", "1a", 0.7416, 0.4822, 0.0754], ["Ga", "1a", 0.7755, 0.5571, 0.7779], ["Ga", "1a", 0.8087, 0.6281, 0.4793], ["Ga", "1a", 0.8485, 0.6998, 0.1887], ["Ga", "1a", 0.8888, 0.7797, 0.8882], ["Ga", "1a", 0.9213, 0.8525, 0.5898], ["Ga", "1a", 0.9612, 0.9253, 0.2972], ["As", "1a", 0.0252, 0.804, 0.0298], ["As", "1a", 0.0615, 0.8817, 0.7291], ["As", "1a", 0.0897, 0.9627, 0.4333], ["As", "1a", 0.1371, 0.0294, 0.1391], ["As", "1a", 0.1745, 0.1032, 0.8408], ["As", "1a", 0.2103, 0.1797, 0.5378], ["As", "1a", 0.2466, 0.2488, 0.259], ["As", "1a", 0.2868, 0.3262, 0.9562], ["As", "1a", 0.3226, 0.3991, 0.6586], ["As", "1a", 0.368, 0.4664, 0.363], ["As", "1a", 0.3983, 0.5482, 0.066], ["As", "1a", 0.4342, 0.6257, 0.7666], ["As", "1a", 0.4671, 0.6983, 0.4716], ["As", "1a", 0.5096, 0.7718, 0.1768], ["As", "1a", 0.5456, 0.8452, 0.8783], ["As", "1a", 0.5833, 0.927, 0.577], ["As", "1a", 0.6216, 0.9983, 0.2883], ["As", "1a", 0.6572, 0.0671, 0.9875], ["As", "1a", 0.6947, 0.1435, 0.6832], ["As", "1a", 0.7669, 0.2855, 0.1136], ["As", "1a", 0.8032, 0.3612, 0.8104], ["As", "1a", 0.836, 0.4308, 0.5079], ["As", "1a", 0.8742, 0.5021, 0.2193], ["As", "1a", 0.9155, 0.5848, 0.917], ["As", "1a", 0.9494, 0.6567, 0.6188], ["As", "1a", 0.9932, 0.7295, 0.3248], ["N", "1a", 0.7264, 0.2146, 0.3984]], "relaxed_in": "r²SCAN", "starting_structure": "a calculated one from the Open Quantum Materials Database"}, "ground_state": {"method": "r²SCAN", "program": "our DFT code", "energy_above_hull_meV_per_atom": 28, "magnetic_order": "none"}, "notes_on_the_results": {"notes": ["As the Fermi level rises through the gap, the defect's charge goes from +1 to 0, then −1. (+1/0) lies 0.88 eV above the valence-band top and 0.30 eV below the conduction-band bottom. (0/−1) lies 0.94 eV above the valence-band top and 0.23 eV below the conduction-band bottom.", "Counting from the valence-band top, the study from r²SCAN's energies, in HSE06's gap of 1.1 eV, has (+1/−1) at 0.81 eV. That puts (+1/−1) 0.26 eV below HSE06's conduction-band bottom.", "At a charge of +1, it has 4 Ga at 2.13 to 2.21 Å, where N had 4 Ga at 2.05 Å. At a charge of 0, with one unpaired electron and 43% of the atoms' spin on one Ga, it has 3 Ga at 1.98 to 2.02 Å, where N had 4 Ga at 2.05 Å (of which 1 Ga is now 2.96 Å away), and lies 0.6 Å off the site. At a charge of −1, it has 3 Ga at 1.93 to 2.07 Å, where N had 4 Ga at 2.05 Å (of which 1 Ga is now 2.99 Å away), and lies 0.8 Å off the site.", "The charge 0 is stable by only 0.03 eV, which is within this method's error, so it may not be stable at all.", "The remaining notes are on the crystal's structure and ground state.", "At its size, the gap in r²SCAN is typically 20 to 40% too narrow, by our tests, and can be under half the real one."]}, "run_times": {"this_property": ["Our DFT code, r²SCAN DFPT permittivity and Born charges with their ground state (54 atoms, 36 k-points, further k-points of its own for the field's response): 23 min on 16 vCPUs (AMD EPYC).", "Our DFT code, RPA@r²SCAN dielectric matrix at one q-point with its ground state (54 atoms, 2 k-points, 5,000 empty bands, 100 eV screening cutoff): 19 min on 16 vCPUs (AMD EPYC).", "Our DFT code, DD-RSH-CAM single point (54 atoms, 4 k-points): 9.9 min on 32 vCPUs (Intel Xeon).", "Our DFT code, r²SCAN single point (54 atoms, 12 k-points): 3.2 min on 4 vCPUs (Intel Xeon Platinum 8375C).", "Our DFT code, HSE06 single point (54 atoms, 4 k-points): 11 min on 32 vCPUs (AMD EPYC).", "Our DFT code, r²SCAN single point with band energies (54 atoms, 20 k-points, bands at 4 k-points): 61 s on 16 vCPUs (AMD EPYC).", "Our DFT code, r²SCAN DFPT Γ-point phonons, permittivity and Born charges with their ground state (54 atoms, 36 k-points, further k-points of its own for the field's response): 2.4 h on 16 vCPUs (AMD EPYC).", "pydefect, finite-size charge corrections, 15 runs: 2 to 3 s each on 4 vCPUs, summing to 33 s.", "Its runs, timed or not, include those on the perfect crystal, and the semilocal search for the defect's structures."]}}